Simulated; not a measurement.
{"formula": "Ba2Si", "space_group": "Pnma", "property": "effective masses", "method": {"name": "r²SCAN without spin–orbit coupling or phonons, as the bare bands' conductivity masses, averaged over each edge's carriers at 300 K", "program": "The DFT code and BoltzTraP2 26.3.1"}, "notes": ["A carrier's mass is the harmonic mean over directions.", "The distance to the next band is the least at one k-point, among the states within 0.1 eV of the edge."], "caution": "Some of these results are doubtful; see the notes after them.", "structure": {"cell": {"a": 8.465, "b": 5.411, "c": 10.12}, "sites": [["Ba", "4c", 0.0189, 0.25, 0.1715], ["Ba", "4c", 0.1464, 0.25, 0.5835], ["Si", "4c", 0.2492, 0.25, 0.9003]], "relaxed_in": "r²SCAN", "starting_structure": "a calculated one from the Materials Project"}, "values": {"electron_mass_mₑ": 0.32, "electron_masses_by_direction_mₑ": {"along b": 0.21, "along a": 0.31, "along c": 0.72}, "electron_density_of_states_mass_mₑ": 0.32, "effective_density_of_conduction_states_at_300_K_per_cm3": 4.6e+18, "conduction_bottom_at": "Γ", "distance_to_the_next_conduction_band_eV": 0.58, "hole_mass_mₑ": 0.46, "hole_masses_by_direction_mₑ": {"along b": 0.21, "along a": 1.1, "along c": 1.2}, "hole_density_of_states_mass_mₑ": 0.66, "effective_density_of_valence_states_at_300_K_per_cm3": 1.3e+19, "valence_top_at": "Γ", "distance_to_the_next_valence_band_eV": 0.19}, "ground_state": {"method": "r²SCAN", "program": "dft", "energy_above_hull_meV_per_atom": 0, "magnetic_order": "none"}, "notes_on_the_results": {"notes": ["The gap of these bands, 0.16 eV, is well under HSE06's with spin–orbit coupling, 0.31, so a light band's mass is probably too light.", "The remaining notes are on the crystal's structure and ground state.", "In r²SCAN, a gap as narrow as this crystal's is often half the real one, or less."], "on_the_method": {"known_error": "These bands' gap is far from HSE06's, which our tests don't cover, and a light band's mass can then be off by a factor of two or more."}}, "run_times": {"this_property": ["r²SCAN single point with band energies, 6 runs (12 atoms, 54 k-points): from 6 s (bands at 30 k-points) to 28 s (bands at 168 k-points) on 16 vCPUs, summing to 1.8 min.", "BoltzTraP2, band interpolation and Boltzmann transport (12 atoms, 5 bands, 480 irreducible k-points): 8 s on 4 vCPUs (Intel Xeon).", "Together these used 29 vCPU-minutes."]}}